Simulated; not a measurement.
{"material": "Pbca HfO₂(010) on P6₃/mmc Ru(10-11)", "what": "A dielectric film's permittivity, and the inverse capacitance of its ideal interface, calculated in r²SCAN+rVV10", "check_against_measurements": "The interface capacitance from this method failed its check against measurements, so it is only an ideal, abrupt interface's and shouldn't be taken for a real device's. On six measured capacitors it did worse than guessing, being about 60 m²/F too low for two of amorphous Al₂O₃, for which sapphire stood in, and from 7 too low to 9 too high for the others. The permittivities were far better than guessing, but also missed the bars that were set beforehand: the static one through a few crystals with soft modes, and the electronic one narrowly.", "cell": {"method": "Both lattices are from r²SCAN+rVV10 in VASP, and the electrode is strained to fit the film. This is the pair's smallest fit, whose faces needn't be those that would grow. The learned potential PET-MAD, with D3's dispersion, relaxed 32 placings and chose the endings and how the two lie. r²SCAN+rVV10 in our DFT code then relaxed the stack to 0.01 eV/Å, within any symmetry that it nearly had, and with the electrode's last 3 Å held where that potential left it. The DFT runs have no spin. It wasn't searched for unstable modes, and nothing tests whether the two would react.", "film": {"bulk_lattice_lengths_A": [5.037, 9.968, 5.214], "atoms": 144, "thickness_between_outer_atoms_A": 29.2, "plane_at_the_interface_before_relaxing": "4 O"}, "electrode": {"bulk_lattice_lengths_A": [2.699, 2.699, 4.267], "atoms": 40, "thickness_between_outer_atoms_A": 8.4, "plane_at_the_interface_before_relaxing": "8 Ru", "strain_in_the_plane": "+3.5% and −3.4%"}, "shortest_distance_across": "1.98 Å, from the electrode's Ru to the film's O"}, "definitions": "The permittivity is along the film's normal. For a film of thickness t, 1/C per area is t/(ε ε₀) plus this one interface's inverse capacitance, and a capacitor's other interface adds its own. t counts from where the film would begin if all its atoms had the density of its middle, and each Å by which that plane is moved into the film adds 11.29/ε m²/F. A negative value only means that the film acts thinner than t. The added oxide thickness is the same quantity in Å of SiO₂. The electrode's imperfect screening is included. A small part of that, the Fermi level's rise within its bands, was worked out from its levels outside the program. Here t counts from 1.14 Å above the electrode's highest atom. Our DFT code's own output counts t from the input's dielectric_boundary, midway between the two sides, and lacks that small part, so it prints another value.", "with_relaxed_ions": {"method": "r²SCAN+rVV10, on 5×3 k-points with 0.15 eV of Gaussian smearing. A charged sheet over the film draws in 3×10¹² electrons per cm², and the values come from a straight line through the potential's change in the film. The ions relax in its field, at 0 K, with the film free along its normal and in shear but clamped in its plane. Constant forces cancel those that the first relaxation left.", "program": "Our DFT code (PAW, 500 eV)", "known_error": "The permittivity was a median of 4% from measurements at room temperature, on 39 crystals, but four of the five measured above 30 came out 18 to 110% too high. The inverse capacitance failed its check, and in trials on about 40 stacks a thicker film, a tighter relaxation or an electrode's finer k-mesh moved it by up to 0.8 m²/F, but for one that then fell into another structure.", "warnings": ["Some of these results are doubtful; see the notes after them."], "why_null": "The program warned that the atoms had fallen into another structure under the gate. The furthest moved only 0.005 Å, so that may be a false alarm.", "errors_from_the_lines_bend_and_any_leak_alone": {"permittivity": 0.04, "inverse_capacitance_m2_per_F": 0.01}, "static_permittivity": null, "inverse_interface_capacitance_m2_per_F": null, "added_oxide_thickness_A": null, "notes_on_the_results": {"warnings": ["The gate stack's results may be far off because the ions fell into a different structure. Prepare the slab with .relax(escape_saddle=True)."]}}, "with_frozen_ions": {"method": "r²SCAN+rVV10, on 5×3 k-points with 0.15 eV of Gaussian smearing. A charged sheet over the film draws in 3×10¹² electrons per cm², and the values come from a straight line through the potential's change in the film. The ions are frozen.", "program": "Our DFT code (PAW, 500 eV)", "known_error": "The permittivity was 5% too high on average, against 36 measured crystals. This inverse capacitance wasn't compared with measurements. A k-mesh twice as fine moved it by up to 0.3 m²/F on ten electrodes. VASP repeated it within 0.5 on five of the six stacks that had a value in both codes.", "errors_from_the_lines_bend_and_any_leak_alone": {"permittivity": 0.001, "inverse_capacitance_m2_per_F": 0.009}, "electronic_permittivity": 4.88, "inverse_interface_capacitance_m2_per_F": -0.8, "added_oxide_thickness_A": -0.3}, "bulk_crystal": {"method": "The dielectric response of the film's bulk crystal in r²SCAN+rVV10, along the film's normal, at 0 K and in a fixed cell", "program": "our DFT code", "known_error": "Against measurements, the electronic value was 5% too high on average (41 crystals). The static one was a median of 5% off (43), but up to 60% too high where a mode is soft, and over three times too high in rutile.", "pressure_at_this_lattice_GPa": 1.1, "static_permittivity": 22.4, "electronic_permittivity": 4.88}, "structure": {"about": "As relaxed above. The first 144 atoms are the film's.", "cell_in_the_plane_A": [[0.0, 5.214], [-10.074, 0.0]], "symbols": "O O Hf Hf O O O O Hf Hf O O O O Hf Hf O O O O Hf Hf O O O O Hf Hf O O O O Hf Hf O O O O Hf Hf O O O O Hf Hf O O O O Hf Hf O O O O Hf Hf O O O O Hf Hf O O O O Hf Hf O O O O Hf Hf O O O O Hf Hf O O O O Hf Hf O O O O Hf Hf O O O O Hf Hf O O O O Hf Hf O O O O Hf Hf O O O O Hf Hf O O O O Hf Hf O O O O Hf Hf O O O O Hf Hf O O O O Hf Hf O O Ru Ru Ru Ru Ru Ru Ru Ru Ru Ru Ru Ru Ru Ru Ru Ru Ru Ru Ru Ru Ru Ru Ru Ru Ru Ru Ru Ru Ru Ru Ru Ru Ru Ru Ru Ru Ru Ru Ru Ru", "positions_A": "-0.43 4.48 45.13; -2.95 3.44 45.13; -1.28 2.99 44.15; -3.80 4.92 44.15; -2.50 1.24 43.33; -5.01 1.46 43.33; -2.43 3.97 42.72; -9.98 3.94 42.72; -3.71 2.43 41.89; -1.19 0.28 41.89; -4.34 0.70 40.95; -1.82 2.00 40.95; -1.80 4.62 40.13; -4.32 3.29 40.13; -1.18 2.85 39.20; -3.70 5.07 39.20; 0.04 1.29 38.28; -2.48 1.41 38.28; -4.97 4.02 37.81; -2.45 3.90 37.81; -3.75 2.47 36.89; -1.23 0.23 36.89; -3.12 0.69 35.95; -0.60 2.01 35.95; -0.60 4.61 35.14; -3.12 3.30 35.14; -1.23 2.84 34.20; -3.75 5.08 34.20; -2.45 1.29 33.28; -4.97 1.41 33.28; -2.48 4.02 32.82; 0.04 3.90 32.82; -3.70 2.47 31.90; -1.18 0.23 31.90; -4.32 0.69 30.96; -1.81 2.01 30.96; -1.80 4.61 30.14; -4.32 3.30 30.14; -1.18 2.83 29.20; -3.69 5.08 29.21; 0.05 1.29 28.28; -2.47 1.41 28.28; -4.97 4.02 27.82; -2.45 3.90 27.82; -3.74 2.47 26.90; -1.23 0.22 26.89; -3.12 0.69 25.96; -0.60 2.00 25.96; -0.59 4.61 25.14; -3.11 3.30 25.15; -1.22 2.83 24.20; -3.75 5.08 24.21; -2.44 1.29 23.30; -4.97 1.41 23.29; -2.47 4.02 22.82; 0.05 3.89 22.81; -3.70 2.47 21.91; -1.17 0.23 21.90; -4.31 0.68 20.99; -1.80 2.00 20.97; -1.78 4.60 20.15; -4.33 3.30 20.17; -1.16 2.82 19.22; -3.69 5.08 19.24; -9.99 1.30 18.26; -2.43 1.38 18.34; -4.96 4.06 17.85; -2.45 3.86 17.82; -3.76 2.48 16.89; -1.29 0.21 16.95; -3.14 0.70 16.12; -0.59 1.96 15.98; -5.46 4.48 45.13; -7.98 3.44 45.13; -6.32 2.99 44.15; -8.84 4.92 44.15; -7.53 1.24 43.33; 0.02 1.46 43.33; -7.46 3.97 42.72; -4.94 3.94 42.72; -8.75 2.43 41.89; -6.23 0.28 41.89; -9.38 0.70 40.95; -6.86 2.00 40.95; -6.84 4.62 40.13; -9.36 3.29 40.13; -6.22 2.85 39.20; -8.73 5.07 39.20; -4.99 1.29 38.28; -7.51 1.41 38.28; -10.01 4.01 37.81; -7.49 3.90 37.81; -8.79 2.47 36.89; -6.27 0.23 36.89; -8.16 0.69 35.95; -5.64 2.01 35.95; -5.64 4.61 35.14; -8.16 3.30 35.14; -6.27 2.84 34.20; -8.78 5.08 34.20; -7.49 1.29 33.28; -10.01 1.41 33.28; -7.51 4.02 32.82; -4.99 3.90 32.82; -8.73 2.47 31.89; -6.21 0.23 31.89; -9.36 0.69 30.96; -6.84 2.01 30.96; -6.84 4.61 30.14; -9.36 3.30 30.14; -6.21 2.83 29.20; -8.73 5.08 29.20; -4.99 1.29 28.29; -7.51 1.41 28.28; -10.00 4.01 27.82; -7.49 3.89 27.82; -8.78 2.47 26.90; -6.26 0.23 26.90; -8.15 0.69 25.95; -5.63 2.00 25.96; -5.63 4.61 25.15; -8.15 3.30 25.14; -6.26 2.83 24.21; -8.78 5.07 24.20; -7.48 1.28 23.27; -10.00 1.40 23.28; -7.51 4.01 22.81; -4.99 3.89 22.83; -8.72 2.46 21.89; -6.21 0.22 21.89; -9.36 0.69 20.94; -6.83 2.00 20.94; -6.85 4.60 20.13; -9.34 3.29 20.13; -6.20 2.83 19.18; -8.72 5.07 19.20; -4.94 1.31 18.37; -7.50 1.38 18.27; -10.02 4.00 17.79; -7.50 3.90 17.77; -8.78 2.45 16.90; -6.24 0.24 16.89; -8.08 0.76 15.88; -5.68 2.10 16.25; -7.85 3.30 6.00; -5.11 3.30 6.27; -6.70 1.99 7.95; -3.98 1.99 8.24; -5.50 3.29 10.01; -7.80 1.99 10.33; -4.26 1.99 12.04; -6.69 3.30 12.42; -8.18 2.01 14.09; -5.51 1.99 14.28; -2.81 4.60 6.00; -0.07 4.60 6.27; -1.66 3.30 7.95; -9.01 3.30 8.24; -0.45 4.60 10.01; -2.77 3.30 10.32; -9.32 3.31 12.12; -1.60 4.61 12.39; -3.19 3.30 14.05; -0.48 3.35 14.42; -7.85 0.69 6.00; -5.11 0.69 6.27; -6.70 4.60 7.95; -3.98 4.60 8.24; -5.50 0.69 10.01; -7.85 4.59 10.33; -4.25 4.61 12.01; -6.61 0.66 12.40; -8.16 4.61 14.20; -5.45 4.57 14.29; -2.81 1.99 6.00; -0.07 1.99 6.27; -1.66 0.69 7.95; -9.01 0.69 8.24; -0.44 1.99 10.02; -2.76 0.70 10.32; -9.31 0.69 12.03; -1.62 2.00 12.39; -3.14 0.68 14.09; -0.43 0.69 14.29"}, "run_times": ["structure search with the learned potential PET-MAD and D3 (184 atoms): 297 s on 16 vCPUs (AMD EPYC).", "r²SCAN+rVV10 relaxation of the stack in our DFT code (184 atoms): 1,323 s on 32 vCPUs (AMD EPYC).", "r²SCAN+rVV10 gating of the stack with frozen ions in our DFT code (184 atoms): 1,427 s on 32 vCPUs (AMD EPYC).", "r²SCAN+rVV10 gating of the stack with relaxed ions in our DFT code (184 atoms): 6,588 s on 60 vCPUs (Intel Xeon).", "r²SCAN+rVV10 dielectric response of the bulk crystal in our DFT code (24 atoms): 160 s on 16 vCPUs (AMD EPYC)."]}